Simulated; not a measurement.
{"formula": "AgMnOSe", "space_group": "P4/nmm", "property": "plasma frequency and Fermi velocity", "method": {"name": "r²SCAN", "program": "The DFT code and BoltzTraP2 26.3.1", "known_error": "In our tests on 28 metals, its plasma frequencies missed the measured ones by 13% in the median and were mostly too high, most of all in the magnets Fe and FeSn, at 1.7 and 2.6 times the measured."}, "notes": ["BoltzTraP2 interpolated the bands from 845 irreducible k-points. The sums over the Fermi surface are at 300 K, without spin–orbit coupling. The plasma frequency is Drude's, unscreened. All electrons are taken to have one mean free path λ, which isn't calculated. Correlations that make electrons heavier are left out.", "These are the figures of the magnetic order that is given, and can change much with that order.", "The remaining notes are on the crystal's structure and ground state.", "Without a U, r²SCAN can turn an insulating sulfide or selenide with moments into a metal, as r²SCAN did GaV₄S₈ in our tests, though most such metals had no gap in HSE06 either.", "r²SCAN can give a metal moments that are too large, or that the real one lacks, and can choose the wrong order."], "structure": {"origin_choice": 2, "cell": {"a": 3.983, "c": 9.545}, "sites": [["Ag", "2a", 0.75, 0.25, 0], ["Mn", "2c", 0.25, 0.25, 0.4551], ["O", "2b", 0.75, 0.25, 0.5], ["Se", "2c", 0.25, 0.25, 0.1873]], "relaxed_in": "r²SCAN", "starting_structure": "a calculated one from the Open Quantum Materials Database"}, "values": {"plasma_frequency_eV": 1.92, "rms_fermi_velocity_1e5_m_per_s": 3.17, "resistivity_times_mean_free_path_1e-16_ohm_m2": 45.9, "lowest_plasma_frequency_eV": 0.38, "highest_plasma_frequency_eV": 2.34, "resistivity_times_mean_free_path_along_best_axis_1e-16_ohm_m2": 31.1, "resistivity_times_mean_free_path_along_worst_axis_1e-16_ohm_m2": 938}, "ground_state": {"method": "r²SCAN", "program": "dft", "energy_above_hull_meV_per_atom": 150, "magnetic_order": "antiferromagnetic"}, "notes_on_the_results": {"notes": ["The plasma frequency is 2.34 eV in the ab plane and 0.38 along c, with a root mean square of 1.92. On their own k-mesh, these sums have 0.27 states per eV and atom at the Fermi level.", "The resistivity times λ is 31.1 × 10⁻¹⁶ Ω m² in the ab plane and 938 along c, with a harmonic mean of 45.9."]}, "run_times": {"this_property": ["r²SCAN single point with band energies, 7 runs (8 atoms, 588 k-points, spin-polarised): from 12 s (bands at 60 k-points) to 39 s (bands at 320 k-points) on 16 vCPUs (AMD EPYC), summing to 3.4 min.", "BoltzTraP2, band interpolation and Boltzmann transport, 4 runs (8 atoms, 6 bands): from 2 s (140 irreducible k-points) to 6 s (845 irreducible k-points) on 4 vCPUs (AMD EPYC), summing to 15 s.", "Together these used 55 vCPU-minutes."]}}